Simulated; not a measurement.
{"formula": "Mg2In3Bi2", "space_group": "C2/m", "property": "electric field gradients and quadrupole couplings", "method": {"name": "r²SCAN+rVV10", "program": "dft", "known_error": "In our tests on 74 crystals, 83 quadrupole couplings of various elements lay typically 10% from the measured ones, and within 25% four times in five, though small ones can be far off."}, "notes": ["The gradients are for atoms at rest. Vzz is the tensor's principal value of largest size. A coupling is the size of eQVzz/h, for the isotope's tabulated quadrupole moment Q (Stone, IAEA, INDC(NDS)-0833, 2021, and for Bi arXiv:2503.19488). A site's number counts its element's sites in the structure's order. The gradients are calculated with harder PAW data than usual, which can change the gradients at elements other than Bi by about a tenth.", "Spin–orbit coupling is left out, which can move the gradients at and beside In and Bi. In our tests it moved some heavy elements' by next to nothing, and Bi's in Bi₂Se₃ by over half.", "At Mg, In1 and In2, a coarser mesh of k-points may change the gradient by up to a quarter, or by 0.04 × 10²¹ V/m² where it is small."], "structure": {"cell": {"a": 12.187, "b": 4.465, "c": 6.993, "beta": 99.66}, "sites": [["Mg", "4i", 0.1385, 0, 0.4177], ["In", "2a", 0, 0, 0], ["In", "4i", 0.3107, 0, 0.8496], ["Bi", "4i", 0.387, 0, 0.3002]], "relaxed_in": "r²SCAN+rVV10", "starting_structure": "a calculated one from the Alexandria database"}, "values": {"sites": {"Mg": {"Vzz_1e21_V_per_m2": 0.93, "asymmetry": 0.16, "isotope": "25Mg", "quadrupole_coupling_size_MHz": 4.48, "highest_NQR_line_MHz": 1.34}, "In1": {"Vzz_1e21_V_per_m2": -18.3, "asymmetry": 0.37, "isotope": "115In", "quadrupole_coupling_size_MHz": 342, "highest_NQR_line_MHz": 56.4}, "In2": {"Vzz_1e21_V_per_m2": 6.22, "asymmetry": 0.05, "isotope": "115In", "quadrupole_coupling_size_MHz": 116, "highest_NQR_line_MHz": 19.4}, "Bi": {"Vzz_1e21_V_per_m2": 27.7, "asymmetry": 0.58, "Vzz_axis": "at 75° to its shortest bond (to Mg)", "isotope": "209Bi", "quadrupole_coupling_size_MHz": 283, "highest_NQR_line_MHz": 45.8}}}, "ground_state": {"method": "r²SCAN+rVV10", "program": "dft", "energy_above_hull_meV_per_atom": 115, "magnetic_order": "none"}, "notes_on_the_results": {"notes": ["By Löwdin's projections, Bi's p orbital along the axis of Vzz holds 1.11 electrons, and the two across it 1.27 each on average. These counts move charge from anions to cations, so they compare only between sites with like neighbours, and to about 0.03 electron. In our tests an imbalance of under 0.2 electron followed the gradient poorly."]}, "run_times": {"this_property": ["r²SCAN+rVV10 single point with electric field gradients, 2 runs (7 atoms, 800 eV cutoff): 40 s (1,120 k-points) and 83 s (2,160 k-points) on 16 vCPUs (AMD EPYC).", "r²SCAN+rVV10 single point (7 atoms, 560 k-points): 15 s on 16 vCPUs (AMD EPYC).", "Together these used 37 vCPU-minutes."]}}